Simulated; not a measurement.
{"formula": "LaMnZr2N4", "space_group": "Cmcm", "property": "electric field gradients and quadrupole couplings", "method": {"name": "r²SCAN", "program": "dft", "known_error": "In our tests on 74 crystals, none a known magnet or with a U, 83 quadrupole couplings lay typically 10% from the measured ones, but small ones can be far off, and in four salts with nearly degenerate d orbitals Fe's Mössbauer splittings were mostly 1.6 to 3 times too large."}, "notes": ["The gradients are for atoms at rest. Vzz is the tensor's principal value of largest size. A coupling is the size of eQVzz/h, for the isotope's tabulated quadrupole moment Q (Stone, IAEA, INDC(NDS)-0833, 2021). A site's number counts its element's sites in the structure's order.", "The remaining notes are on the crystal's structure and ground state.", "r²SCAN can give a metal moments that are too large, or that the real one lacks, and can choose the wrong order."], "caution": "Some of these results are doubtful; see the notes after them.", "structure": {"cell": {"a": 3.311, "b": 11.245, "c": 11.273}, "sites": [["La", "4c", 0, 0.1017, 0.25], ["Mn", "4c", 0, 0.8349, 0.25], ["Zr", "8f", 0, 0.3693, 0.0465], ["N", "4a", 0, 0, 0], ["N", "4c", 0, 0.4325, 0.25], ["N", "8f", 0, 0.2675, 0.6116]], "relaxed_in": "r²SCAN", "starting_structure": "a calculated one from the Alexandria database"}, "values": {"sites": {"La": {"Vzz_1e21_V_per_m2": -9.56, "asymmetry": 0.64, "isotope": "139La", "quadrupole_coupling_size_MHz": 47.6, "highest_NQR_line_MHz": 9.76}, "Mn": {"Vzz_1e21_V_per_m2": -1.56, "asymmetry": 0.38, "Vzz_axis": "at 39° to its shortest bond (to N)", "isotope": "55Mn", "quadrupole_coupling_size_MHz": 12.4, "highest_NQR_line_MHz": 3.63}, "Zr": {"Vzz_1e21_V_per_m2": -2.91, "asymmetry": 0.7, "isotope": "91Zr", "quadrupole_coupling_size_MHz": 12.4, "highest_NQR_line_MHz": 3.45}, "N1": {"Vzz_1e21_V_per_m2": 2.02, "asymmetry": 0.21, "isotope": "14N", "quadrupole_coupling_size_MHz": 1.0, "highest_NQR_line_MHz": 0.802}, "N2": {"Vzz_1e21_V_per_m2": -0.5, "asymmetry": 0.17, "isotope": "14N", "quadrupole_coupling_size_MHz": 0.247, "highest_NQR_line_MHz": 0.196}, "N3": {"Vzz_1e21_V_per_m2": -1.03, "asymmetry": 0.64, "isotope": "14N", "quadrupole_coupling_size_MHz": 0.508, "highest_NQR_line_MHz": 0.463}}}, "ground_state": {"method": "r²SCAN", "program": "dft", "energy_above_hull_meV_per_atom": 24, "magnetic_order": "antiferromagnetic"}, "notes_on_the_results": {"notes": ["By Löwdin's projections, Mn's d orbitals hold 5.51 electrons, and dxy + dx²−y² − (dxz + dyz)/2 − dz² is −0.03, with z along the axis of Vzz. These counts move charge from anions to cations, so they compare only between sites with like neighbours, and to about 0.03 electron. A positive imbalance makes Vzz more positive, but uneven p orbitals, which aren't counted, often outweigh it.", "At La, Zr, N1, N2 and N3, a coarser mesh of k-points may change the gradient by up to a quarter, or by 0.04 × 10²¹ V/m² where it is small.", "The gradients are those of the magnetic state, whose order, uneven filling of the orbitals or slight distortion can give a site a gradient or an asymmetry that the structure's symmetry forbids. Where it makes a site's atoms differ, the largest is given. Vzz runs from +1.91 to +2.02 at N1 and from −1.03 to −0.98 at N3. An NQR line leaves out the hyperfine field of that order, which would split it.", "The remaining notes are on the crystal's structure and ground state.", "In its magnetic order, a distortion shifts atoms by up to 0.02 Å, which is averaged out in the structure that is given."]}, "run_times": {"this_property": ["r²SCAN single point with electric field gradients, 2 runs (32 atoms, spin-polarised): 52 s (147 k-points) and 2.5 min (280 k-points) on 16 vCPUs.", "r²SCAN single point (32 atoms, 320 k-points, spin-polarised): 4.5 min on 16 vCPUs (Intel Xeon).", "Together these used 2.1 vCPU-hours."]}}